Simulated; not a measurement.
{"formula": "La2Ni3AgGe4", "space_group": "P-4m2", "property": "relaxed structure and formation energy", "method": {"name": "r²SCAN", "program": "dft", "known_error": "On alloys and other crystals with few anions or none in our tests, it missed measured formation enthalpies by 0.05 eV per atom and volumes by 1.5% on average. Its competing phases and elements may have used any of our builds. Put on one zero, their energies agreed within 0.13 meV per atom in nine of ten, but about one magnetic run in fifty ended in another state."}, "notes": ["A learned potential took the relaxation's first steps, and DFT finished it. No distortion of lower symmetry was looked for, except any that an order of spins or orbitals brings, so the crystal may be unstable against one.", "The hull is built from a list of measured and predicted phases of these elements, in the same method. Most of those were relaxed by a learned potential and then loosely by DFT, which in a few left the potential's cell as it was.", "In our tests the cohesive energies of 22 transition metals missed by 0.4 eV per atom on average, and a compound carries its elements' errors in proportion.", "The states at the Fermi level are averaged over about 0.1 eV.", "A label such as Ni1 counts that element's sites, in the structure's order.", "The formation energy is relative to double hcp La, ferromagnetic fcc Ni, fcc Ag and diamond Ge.", "Our list of phases has no other structure of this formula, so none was compared."], "structure": {"cell": {"a": 4.256, "c": 9.91}, "sites": [["La", "2g", 0, 0.5, 0.2571], ["Ni", "1a", 0, 0, 0], ["Ni", "2g", 0, 0.5, 0.6143], ["Ag", "1b", 0.5, 0.5, 0], ["Ge", "1c", 0.5, 0.5, 0.5], ["Ge", "1d", 0, 0, 0.5], ["Ge", "2g", 0, 0.5, 0.8566]], "relaxed_in": "r²SCAN", "before_relaxation": {"source": "a calculated one from the Alexandria database", "space_group": "P-4m2", "cell": {"a": 4.282, "c": 9.978}, "sites": [["La", "2g", 0, 0.5, 0.2569], ["Ni", "1a", 0, 0, 0], ["Ni", "2g", 0, 0.5, 0.6154], ["Ag", "1b", 0.5, 0.5, 0], ["Ge", "1c", 0.5, 0.5, 0.5], ["Ge", "1d", 0, 0, 0.5], ["Ge", "2g", 0, 0.5, 0.8555]]}}, "values": {"formation_energy_eV_per_atom": -0.631, "energy_above_hull_meV_per_atom": 43, "cohesive_energy_eV_per_atom": 4.65, "band_gap_eV": 0.0, "states_at_fermi_level_per_eV_per_atom": 0.51, "unenhanced_sommerfeld_coefficient_mJ_per_K2_per_mol_of_atoms": 1.21, "density_g_per_cm3": 7.88, "volume_Å3_per_atom": 17.95, "magnetic_order": "none", "dimensions_of_bonding": 3, "is_polar": false, "nearest_neighbours_Å": {"Ni–Ge": 2.4, "Ag–Ge": 2.56, "La–Ge": 3.21}, "neighbours": {"La": "8 Ge at 3.21 Å, 6 Ni (4 at 3.27 and 2 at 3.32 Å) and 2 Ag at 3.32 Å", "Ni1": "4 Ge at 2.56 Å, 4 Ag at 3.01 Å and 4 La at 3.32 Å", "Ni2": "5 Ge (1 at 2.40 and 4 at 2.41 Å) and 4 La at 3.27 Å", "Ag": "4 Ge at 2.56 Å, 4 Ni at 3.01 Å and 4 La at 3.32 Å", "Ge1 and Ge2": "4 Ni at 2.41 Å, 4 Ge at 3.01 Å and 4 La at 3.21 Å", "Ge3": "3 Ni (1 at 2.40 and 2 at 2.56 Å), 2 Ag at 2.56 Å and 4 La at 3.21 Å"}, "shortest_distances_of_other_pairs_Å": {"Ni–Ni": 3.77}, "lowest_mixture_of_other_formulas": [{"formula": "LaNi2Ge2", "space_group": "I4/mmm", "share_of_atoms": 0.5, "formation_energy_eV_per_atom": -0.701, "structure_is_from": "the Materials Project"}, {"formula": "LaNiGe2", "space_group": "Cmcm", "share_of_atoms": 0.4, "formation_energy_eV_per_atom": -0.809, "structure_is_from": "the Materials Project"}, {"formula": "Ag", "share_of_atoms": 0.1}], "energy_above_that_mixture_meV_per_atom": 43}, "notes_on_the_results": {"notes": ["No lower state came from starting with parallel or opposed spins. The first, coarse run had moments, which died in the relaxation."]}, "run_times": {"relaxation_and_ground_state": ["The learned potential PET-OMat, first guess at the structure, which DFT may not use (10 atoms): 8 s on 4 vCPUs (AMD EPYC).", "r²SCAN single point, 9 runs (10 atoms): from 9 s (200 k-points, light settings) to 36 s (486 k-points) on 4 vCPUs (AMD EPYC), summing to 3.1 min.", "r²SCAN single point, 3 runs (20 atoms, spin-polarised, light settings): from 20 s (98 k-points) to 46 s (128 k-points) on 16 vCPUs (AMD EPYC), summing to 91 s.", "r²SCAN relaxation, 2 runs (10 atoms, 216 k-points, spin-polarised, 5 steps): 17 to 22 s each on 16 vCPUs (AMD EPYC).", "r²SCAN single point with band energies (10 atoms, 256 k-points, bands at 126 k-points): 15 s on 16 vCPUs (AMD EPYC).", "Together these used 52 vCPU-minutes."]}}